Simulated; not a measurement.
{"formula": "Nb6Ru5Ir", "space_group": "Cm", "property": "Mössbauer parameters", "of": {"nucleus": "99Ru"}, "method": {"name": "r²SCAN", "program": "dft", "known_error": "In our tests its isomer shifts missed 11 measured ones by 0.06 mm/s on average, of a range of 1.9."}, "notes": ["The parameters are for atoms at rest. Velocities are for the γ ray of 89.4 keV. The coupling is eQVzz, for the excited level's tabulated quadrupole moment Q of +231 mb (Stone, IAEA, INDC(NDS)-0833, 2021). A site's number counts its element's sites in the structure's order.", "The isomer shift is against Ru metal, from the density at the nucleus by a straight line that is fitted to the measured shifts of 11 sites. Four of those are complex ions, which we calculated in salts of our own choice. We haven't compared this nucleus's calculated couplings with measured ones.", "Spin–orbit coupling is left out, which can move the gradients at and beside Ir. In our tests it moved some heavy elements' by next to nothing, and Bi's in Bi₂Se₃ by over half.", "Where the asymmetry is near 1, the signs and Vzz's axis say little."], "structure": {"cell": {"a": 14.346, "b": 4.32, "c": 7.013, "beta": 119.1}, "sites": [["Nb", "2a", 0, 0, 0], ["Nb", "2a", 0.0089, 0, 0.513], ["Nb", "2a", 0.3199, 0, 0.3257], ["Nb", "2a", 0.3625, 0, 0.8609], ["Nb", "2a", 0.6427, 0, 0.1424], ["Nb", "2a", 0.6936, 0, 0.6893], ["Ru", "2a", 0.1712, 0, 0.4418], ["Ru", "2a", 0.1743, 0, 0.9037], ["Ru", "2a", 0.5028, 0, 0.2914], ["Ru", "2a", 0.5054, 0, 0.7185], ["Ru", "2a", 0.837, 0, 0.5586], ["Ir", "2a", 0.8365, 0, 0.116]], "relaxed_in": "r²SCAN", "starting_structure": "a guess, made by putting other elements into another crystal's structure, and relaxing or resizing it with learned potentials"}, "values": {"sites": {"Ru1": {"isomer_shift_mm_per_s": 0.04, "quadrupole_coupling_mm_per_s": 0.63, "Vzz_1e21_V_per_m2": 8.17, "asymmetry": 0.24, "Vzz_axis": "at 21° to its shortest bond (to Nb)"}, "Ru2": {"isomer_shift_mm_per_s": -0.01, "quadrupole_coupling_mm_per_s": 0.53, "Vzz_1e21_V_per_m2": 6.89, "asymmetry": 0.3, "Vzz_axis": "towards a neighbouring Nb"}, "Ru3": {"isomer_shift_mm_per_s": 0.0, "quadrupole_coupling_mm_per_s": -0.44, "Vzz_1e21_V_per_m2": -5.73, "asymmetry": 0.01, "Vzz_axis": "at 55° to its shortest bond (to Nb)"}, "Ru4": {"isomer_shift_mm_per_s": 0.05, "quadrupole_coupling_mm_per_s": -0.39, "Vzz_1e21_V_per_m2": -5.03, "asymmetry": 0.02, "Vzz_axis": "at 56° to its shortest bond (to Nb)"}, "Ru5": {"isomer_shift_mm_per_s": 0.03, "quadrupole_coupling_mm_per_s": 0.36, "Vzz_1e21_V_per_m2": 4.64, "asymmetry": 0.94, "Vzz_axis": "towards a neighbouring Nb"}}, "mean_isomer_shift_mm_per_s": 0.02}, "ground_state": {"method": "r²SCAN", "program": "dft", "energy_above_hull_meV_per_atom": 0, "magnetic_order": "none"}, "notes_on_the_results": {"notes": ["By Löwdin's projections, Ru1's d orbitals hold 7.32 electrons, and dxy + dx²−y² − (dxz + dyz)/2 − dz² is +0.05, with z along the axis of Vzz; Ru2's d orbitals hold 7.34 electrons, and dxy + dx²−y² − (dxz + dyz)/2 − dz² is +0.04, with z along the axis of Vzz; Ru3's d orbitals hold 7.30 electrons, and dxy + dx²−y² − (dxz + dyz)/2 − dz² is −0.06, with z along the axis of Vzz. These counts move charge from anions to cations, so they compare only between sites with like neighbours, and to about 0.03 electron. A positive imbalance makes Vzz more positive, but uneven p orbitals, which aren't counted, often outweigh it."]}, "run_times": {"this_property": ["r²SCAN single point with electric field gradients, 2 runs (12 atoms): 22 s (480 k-points) and 44 s (1,125 k-points) on 16 vCPUs (AMD EPYC).", "r²SCAN single point (12 atoms, 480 k-points): 30 s on 16 vCPUs (AMD EPYC).", "Together these used 26 vCPU-minutes."]}}